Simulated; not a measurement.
{"formula": "Li2Fe2Mo3O12", "space_group": "Pbcn", "property": "electric field gradients and quadrupole couplings", "method": {"name": "r²SCAN+U (U = 2.5 eV on Fe and 2.7 eV on Mo)", "program": "dft", "known_error": "In our tests on 74 crystals, none a known magnet or with a U, 83 quadrupole couplings lay typically 10% from the measured ones, but small ones can be far off, and in four salts with nearly degenerate d orbitals Fe's Mössbauer splittings were mostly 1.6 to 3 times too large."}, "notes": ["The gradients are for atoms at rest. Vzz is the tensor's principal value of largest size. A coupling is the size of eQVzz/h, for the isotope's tabulated quadrupole moment Q (Stone, IAEA, INDC(NDS)-0833, 2021). A site's number counts its element's sites in the structure's order.", "The gradients are those of the magnetic state, whose order, uneven filling of the orbitals or slight distortion can give a site a gradient or an asymmetry that the structure's symmetry forbids. Where it makes a site's atoms differ, the largest is given. An NQR line leaves out the hyperfine field of that order, which would split it.", "The remaining notes are on the crystal's structure and ground state.", "In our tests on oxides, the gap in r²SCAN with a U missed measured ones by 0.5 eV on average, and was about as often too wide as too narrow.", "r²SCAN+U can choose the wrong magnetic order, or give one to a crystal that really has none."], "caution": "Some of these results are doubtful; see the notes after them.", "values": {"sites": {"Li": {"Vzz_1e21_V_per_m2": -0.135, "asymmetry": 0.98, "isotope": "7Li", "quadrupole_coupling_size_MHz": 0.131, "highest_NQR_line_MHz": 0.075}, "Fe": {"Vzz_1e21_V_per_m2": 17.8, "asymmetry": 0.11}, "Mo1": {"Vzz_1e21_V_per_m2": 3.64, "asymmetry": 0.46, "isotope": "95Mo", "quadrupole_coupling_size_MHz": 1.94, "highest_NQR_line_MHz": 0.559}, "Mo2": {"Vzz_1e21_V_per_m2": -3.77, "asymmetry": 0.53, "isotope": "95Mo", "quadrupole_coupling_size_MHz": 2.01, "highest_NQR_line_MHz": 0.574}, "O1": {"Vzz_1e21_V_per_m2": 2.8, "asymmetry": 0.3, "isotope": "17O", "quadrupole_coupling_size_MHz": 1.73, "highest_NQR_line_MHz": 0.51}, "O2": {"Vzz_1e21_V_per_m2": 3.31, "asymmetry": 0.19, "isotope": "17O", "quadrupole_coupling_size_MHz": 2.05, "highest_NQR_line_MHz": 0.609}, "O3": {"Vzz_1e21_V_per_m2": 3.07, "asymmetry": 0.23, "isotope": "17O", "quadrupole_coupling_size_MHz": 1.9, "highest_NQR_line_MHz": 0.563}, "O4": {"Vzz_1e21_V_per_m2": 3.21, "asymmetry": 0.56, "isotope": "17O", "quadrupole_coupling_size_MHz": 1.99, "highest_NQR_line_MHz": 0.565}, "O5": {"Vzz_1e21_V_per_m2": 3.03, "asymmetry": 0.49, "isotope": "17O", "quadrupole_coupling_size_MHz": 1.88, "highest_NQR_line_MHz": 0.539}, "O6": {"Vzz_1e21_V_per_m2": 2.8, "asymmetry": 0.48, "isotope": "17O", "quadrupole_coupling_size_MHz": 1.74, "highest_NQR_line_MHz": 0.5}}}, "structure": {"cell": {"a": 12.906, "b": 9.512, "c": 9.356}, "sites": [["Li", "8d", 0.1894, 0.2235, 0.2359], ["Fe", "8d", 0.1239, 0.253, 0.5373], ["Mo", "4c", 0, 0.4645, 0.25], ["Mo", "8d", 0.1428, 0.0947, 0.8997], ["O", "8d", 0.0133, 0.1363, 0.9295], ["O", "8d", 0.0639, 0.429, 0.6246], ["O", "8d", 0.0935, 0.3541, 0.3327], ["O", "8d", 0.164, 0.0914, 0.3949], ["O", "8d", 0.1811, 0.1699, 0.735], ["O", "8d", 0.2172, 0.1696, 0.04]], "relaxed_in": "r²SCAN+U (U = 2.5 eV on Fe and 2.7 eV on Mo)", "starting_structure": "a measured one from the Crystallography Open Database"}, "ground_state": {"method": "r²SCAN+U", "program": "dft", "energy_above_hull_meV_per_atom": 24, "magnetic_order": "antiferromagnetic"}, "notes_on_the_results": {"notes": ["Where the asymmetry is near 1, Vzz's sign and axis say little.", "The remaining notes are on the crystal's structure and ground state.", "The electrons with a U may settle in several states, and this is the lowest that a search found in this cell."]}, "run_times": {"this_property": ["r²SCAN+U single point with electric field gradients (76 atoms, 36 k-points, spin-polarised): 4.1 min on 16 vCPUs (Intel Xeon)."]}}